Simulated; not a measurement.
{"formula": "La2NiAu3", "space_group": "Pmm2", "property": "Mössbauer parameters", "of": {"nucleus": "197Au"}, "method": {"name": "r²SCAN", "program": "dft", "known_error": "Those of linear gold(I) were 11 to 38% too small, and those of square-planar gold(III) up to 1.9 mm/s off, most of all where the measured one is near zero."}, "notes": ["Spin–orbit coupling is left out, which can move the gradients at and beside Au. In our tests it moved some heavy elements' by next to nothing, and Bi's in Bi₂Se₃ by over half.", "Where the asymmetry is near 1, the signs and Vzz's axis say little.", "The line was fitted to shifts from −1.47 to +2.45 mm/s, so one outside that range may be further off."], "values": {"sites": {"Au1": {"isomer_shift_mm_per_s": null, "quadrupole_splitting_mm_per_s": 3.04, "Vzz_1e21_V_per_m2": 28.6, "asymmetry": 0.07, "Vzz_axis": "along a"}, "Au2": {"isomer_shift_mm_per_s": null, "quadrupole_splitting_mm_per_s": 4.17, "Vzz_1e21_V_per_m2": 34.1, "asymmetry": 0.99}, "Au3": {"isomer_shift_mm_per_s": null, "quadrupole_splitting_mm_per_s": 2.77, "Vzz_1e21_V_per_m2": 25.8, "asymmetry": 0.27, "Vzz_axis": "along a"}}}, "structure": {"cell": {"a": 3.845, "b": 4.746, "c": 7.674}, "sites": [["La", "1a", 0, 0, 0], ["La", "1b", 0, 0.5, 0.4828], ["Ni", "1c", 0.5, 0, 0.2865], ["Au", "1c", 0.5, 0, 0.6227], ["Au", "1d", 0.5, 0.5, 0.1748], ["Au", "1d", 0.5, 0.5, 0.817]], "relaxed_in": "r²SCAN", "starting_structure": "a calculated one from the Alexandria database"}, "ground_state": {"method": "r²SCAN", "program": "dft", "energy_above_hull_meV_per_atom": 44, "magnetic_order": "none"}, "notes_on_the_results": {"notes": ["The parameters are for atoms at rest. Velocities are for the γ ray of 77.3 keV. The splitting has the sign of eQVzz, for the ground level's tabulated quadrupole moment Q of +547 mb (Stone, IAEA, INDC(NDS)-0833, 2021). A site's number counts its element's sites in the structure's order.", "At Au1 the isomer shift comes out as +5.73 mm/s.", "At Au2 the isomer shift comes out as +6.44 mm/s.", "At Au2 the asymmetry is so near 1 that the quadrupole splitting and Vzz have no sign.", "At Au3 the isomer shift comes out as +5.56 mm/s.", "By Löwdin's projections in the DFT code, Au1's d orbitals hold 9.66 electrons, and dxy + dx²−y² − (dxz + dyz)/2 − dz² is −0.02, with z along the axis of Vzz; Au2's d orbitals hold 9.60 electrons, and dxy + dx²−y² − (dxz + dyz)/2 − dz² is +0.01, with z along the axis of Vzz; Au3's d orbitals hold 9.67 electrons, and dxy + dx²−y² − (dxz + dyz)/2 − dz² is −0.01, with z along the axis of Vzz. These counts move charge from anions to cations, so they compare only between sites with like neighbours, and to about 0.03 electron. A positive imbalance makes Vzz more positive, but uneven p orbitals, which aren't counted, often outweigh it.", "The isomer shift is against a source in Pt, from the density at the nucleus by a straight line that is fitted to the measured shifts of 12 sites. It misses those by nearly a fifth of their range, so the shift isn't given as a value."]}, "run_times": {"this_property": ["r²SCAN single point with electric field gradients (6 atoms, 2,816 k-points): 92 s on 4 vCPUs (Intel Xeon).", "r²SCAN single point with electric field gradients on a coarser k-mesh as a check (6 atoms, 1,296 k-points): 81 s on 4 vCPUs (Intel Xeon).", "r²SCAN single point (6 atoms, 630 k-points): 57 s on 4 vCPUs (AMD EPYC).", "Together these used 15 vCPU-minutes."]}}